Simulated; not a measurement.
{"material": "Er on H-terminated diamond(110)", "family": "contacts to diamond", "design": {"semiconductor": "diamond", "face": "(110)", "contact": "Er", "termination": "H"}, "name": "Er on H-terminated diamond(110)", "semiconductor": "diamond", "semiconductor_face": "(110)", "contact": "Er", "contact_structure": "hcp", "contact_space_group": "P6_3/mmc", "spin": "none, so any magnetic order is left out", "terminating_element": "H", "segregated_element": null, "method": "Periodic cells of alternating semiconductor and contact, each with two interfaces and its own orientation of the contact, which takes the strain. The learned potential PET-MAD chose each cell's endings and arrangement. Our DFT code then relaxed all but the semiconductor's middle in r²SCAN (PAW, 480 eV). A barrier joins r²SCAN's Fermi level to the bulk's HSE06 band edges through the electrostatic potential in that middle, with spin–orbit coupling in the valence edge. It and the interface energy are means of the cell's two interfaces. The interface energy is against the bulk semiconductor and the strained contact, whose strain energy is the learned potential's, at the chemical potentials given, which are in the middle of any range that is left free, and against the pure element for any added atoms. That with no reservoir has each cell at the potentials that favour it least, of those that the two crystals allow. A relaxation has settled once its forces are under 0.12 eV/Å and the next step promises under 0.03 eV, or once they are under 0.35 eV/Å and two steps have gained under 0.03 eV.", "check_against_measurements": {"summary": "This method failed its comparison with measurements on such contacts. Against published hole barriers of 38 contacts on bare or terminated diamond, it was 0.62 eV off (root mean square), and 0.31 eV too high on average. The difference between two contacts or terminations was 0.66 eV off, which ties with the 0.67 eV of predicting none. Compounds and interface energies are unchecked. That comparison came before terminated faces were made to keep their order, and a rerun of most of those cases was no better. The calculated gap is 5.30 eV, against a measured 5.47 (as quoted by Baumann and Nemanich, Journal of Applied Physics 83, 2072, 1998). So these values are this method's, and aren't known to be a real contact's.", "properties": {}}, "known_limit": "Where our DFT code holds a lanthanide's 4f shell in the core, it uses pslibrary's PAW files with an added f projector. That projector was set by agreement with VASP, so a repeat in VASP isn't wholly independent.", "notes": ["with one cell, the barrier is that of the arrangement found, and another search could give a different one", "the 4f electrons of Er are held in the core, as for a trivalent atom", "every interface is clean and at 0 K; the search lets the outer 3 to 4 Å of each crystal mix, which for a reactive metal can take up most or all of the contact, as that may be only 11 Å thick", "the search is short and can miss the lowest arrangement, and the barriers have no image lowering or band bending", "the k-mesh is shifted to leave out the zone's centre, so states at a band's very edge aren't sampled; a negative barrier means that the Fermi level lies in the band, and its size is rough", "VASP supplied the band edges' small steps from the k-mesh to the true extrema, and the spin–orbit shift", "the learned potential was given Y in place of Er", "each face has one terminating atom for each of its outer atoms, and the search favoured arrangements that keep that layer on it under the contact"], "caution": "Some of these results are doubtful; see the notes after them.", "electron_barrier_eV": 4.16, "hole_barrier_eV": 1.14, "hse06_band_gap_eV": 5.3, "interface_energy_J_per_m2": 0.25, "interface_energy_with_no_reservoir_J_per_m2": 0.25, "values_are": "means over the cells", "cells_without_a_result": 0, "barrier_standard_error_eV": 0.14, "barrier_standard_error_is": "from the 0.14 eV by which such a contact's cells usually scatter", "chemical_potentials_against_the_elements_eV": {"C": 0.0, "Er": 0.0}, "cells": [{"contact_face": "(10-11)", "contact_strains_percent": [5.6, -6.7], "area_angstrom2": 44.8, "formula": "C150H20Er20", "electron_barrier_eV": 4.16, "hole_barrier_eV": 1.14, "interface_energy_J_per_m2": 0.25, "rough_electron_barriers_at_the_semiconductors_upper_and_lower_faces_from_the_field_in_its_middle_eV": [4.27, 4.05], "k_mesh": [4, 4, 1], "largest_force_eV_per_angstrom": 0.19, "relaxation_settled": true, "thickest_mixed_layer_angstrom": 0.0, "contact_atoms": 20, "contact_atoms_over_3.6_angstrom_from_the_semiconductors": 20, "structure_from_the_learned_potential": {"lattice_angstrom": [[-5.035, 3.561, 0.0], [-2.518, -7.121, 0.0], [-2.434, -3.191, 36.548]], "species": ["Er", "Er", "Er", "Er", "Er", "Er", "H", "H", "H", "H", "H", "H", "H", "H", "H", "H", "C", "C", "C", "C", "C", "C", "C", "C", "C", "C", "C", "C", "C", "C", "C", "C", "C", "C", "C", "C", "C", "C", "C", "C", "C", "C", "C", "C", "C", "C", "C", "C", "C", "C", "C", "C", "C", "C", "C", "C", "C", "C", "C", "C", "C", "C", "C", "C", "C", "C", "C", "C", "C", "C", "C", "C", "C", "C", "C", "C", "C", "C", "C", "C", "C", "C", "C", "C", "C", "C", "C", "C", "C", "C", "C", "C", "C", "C", "C", "C", "C", "C", "C", "C", "C", "C", "C", "C", "C", "C", "C", "C", "C", "C", "C", "C", "C", "C", "C", "C", "C", "C", "C", "C", "C", "C", "C", "C", "C", "C", "C", "C", "C", "C", "C", "C", "C", "C", "C", "C", "C", "C", "C", "C", "C", "C", "C", "C", "C", "C", "C", "C", "C", "C", "C", "C", "C", "C", "C", "C", "C", "C", "C", "C", "C", "C", "C", "C", "C", "C", "H", "H", "H", "H", "H", "H", "H", "H", "H", "H", "Er", "Er", "Er", "Er", "Er", "Er", "Er", "Er", "Er", "Er", "Er", "Er", "Er", "Er"], "cartesian_positions_angstrom": [[-5.004, -2.752, -15.569], [-3.75, 0.807, -15.567], [-5.017, 3.149, -13.493], [-6.278, -0.42, -13.486], [-4.406, -4.916, -12.832], [-3.151, -1.356, -12.831], [-2.506, -3.876, -10.326], [-6.303, -2.35, -10.331], [-5.045, -0.309, -10.325], [-5.06, -3.857, -10.329], [-3.792, 1.205, -10.329], [-1.25, -2.349, -10.332], [-3.758, -5.941, -10.324], [-2.502, -0.298, -10.331], [-3.788, -2.379, -10.326], [-5.031, 3.249, -10.316], [-5.038, -4.474, -9.408], [-6.298, -1.762, -9.406], [-3.776, -5.321, -9.405], [-2.518, -4.471, -9.4], [-2.519, -0.912, -9.408], [-5.041, -0.912, -9.403], [-3.78, 1.796, -9.401], [-1.26, -1.761, -9.404], [-3.78, -1.76, -9.408], [-5.037, 2.647, -9.396], [-5.038, -3.555, -8.18], [-2.518, -3.557, -8.175], [-5.039, 0.003, -8.175], [-1.261, 0.884, -8.175], [-3.78, 0.883, -8.174], [-3.777, -2.676, -8.179], [-6.298, -2.673, -8.176], [-1.261, -2.674, -8.175], [-2.522, 0.003, -8.179], [-7.554, -3.557, -8.174], [-3.781, -1.782, -6.919], [-3.777, 1.779, -6.917], [-1.26, -1.779, -6.916], [-5.037, -4.449, -6.918], [-3.78, -5.341, -6.916], [-5.038, -0.889, -6.916], [-2.52, -4.451, -6.916], [-6.296, -1.781, -6.917], [-5.036, 2.67, -6.916], [-2.522, -0.891, -6.918], [-3.778, -2.67, -5.662], [-5.038, 0.0, -5.661], [-1.261, 0.891, -5.66], [-1.261, -2.669, -5.662], [-2.517, -0.0, -5.662], [-2.519, -3.56, -5.661], [-3.776, 0.89, -5.662], [-2.52, -7.122, -5.661], [-5.038, -3.559, -5.663], [-6.296, -2.668, -5.66], [-5.036, 2.67, -4.404], [-5.037, -4.449, -4.408], [-5.036, -0.889, -4.404], [-2.518, -0.89, -4.407], [-2.519, -4.451, -4.407], [-3.779, -5.339, -4.405], [-6.294, -1.779, -4.403], [-1.259, -1.78, -4.405], [-3.778, -1.779, -4.405], [-3.777, 1.78, -4.406], [-2.518, 0.0, -3.147], [-3.777, -2.67, -3.147], [-5.036, -3.561, -3.147], [-3.777, 0.89, -3.147], [0.0, 0.0, -3.147], [-1.259, -2.67, -3.147], [-2.518, -3.561, -3.147], [-1.259, 0.89, -3.147], [-5.036, 0.0, -3.147], [-6.294, -2.67, -3.147], [-3.777, -5.341, -1.888], [-2.518, -0.89, -1.888], [-3.777, -1.78, -1.888], [-5.036, -4.451, -1.888], [-6.294, -1.78, -1.888], [-5.036, 2.67, -1.888], [-1.259, -1.78, -1.888], [-2.518, -4.451, -1.888], [-3.777, 1.78, -1.888], [-5.036, -0.89, -1.888], [-2.518, -3.561, -0.629], [-1.259, 0.89, -0.629], [-2.518, 0.0, -0.629], [-3.777, -2.67, -0.629], [-5.036, 0.0, -0.629], [-6.294, -2.67, -0.629], [0.0, 0.0, -0.629], [-1.259, -2.67, -0.629], [-5.036, -3.561, -0.629], [-3.777, 0.89, -0.629], [-1.259, -1.78, 0.629], [-2.518, -4.451, 0.629], [-3.777, -5.341, 0.629], [-2.518, -0.89, 0.629], [-3.777, 1.78, 0.629], [-5.036, -0.89, 0.629], [-6.294, -1.78, 0.629], [-5.036, 2.67, 0.629], [-3.777, -1.78, 0.629], [-5.036, -4.451, 0.629], [0.0, 0.0, 1.888], [-1.259, -2.67, 1.888], [-2.518, -3.561, 1.888], [-1.259, 0.89, 1.888], [-5.036, -3.561, 1.888], [-3.777, 0.89, 1.888], [-5.036, 0.0, 1.888], [-6.294, -2.67, 1.888], [-2.518, 0.0, 1.888], [-3.777, -2.67, 1.888], [-6.294, -1.78, 3.147], [-5.036, 2.67, 3.147], [-1.259, -1.78, 3.147], [-2.518, -4.451, 3.147], [-3.777, -1.78, 3.147], [-5.036, -4.451, 3.147], [-3.777, 1.78, 3.147], [-5.036, -0.89, 3.147], [-3.777, -5.341, 3.147], [-2.518, -0.89, 3.147], [-2.516, -3.56, 4.407], [-3.775, 0.892, 4.406], [-5.032, 0.001, 4.405], [-2.518, -7.121, 4.406], [-2.516, 0.001, 4.406], [-5.035, -3.559, 4.404], [-3.775, -2.67, 4.406], [-1.257, 0.891, 4.407], [-1.257, -2.671, 4.406], [-6.295, -2.67, 4.406], [-3.775, 1.782, 5.664], [-2.515, -4.45, 5.665], [-3.776, -1.782, 5.663], [-2.517, -0.888, 5.664], [-5.035, 2.673, 5.662], [-5.033, -4.447, 5.662], [-3.774, -5.34, 5.663], [-1.257, -1.781, 5.661], [-5.034, -0.887, 5.663], [-6.292, -1.781, 5.663], [-2.515, 0.006, 6.923], [-1.257, 0.89, 6.92], [-3.775, 0.888, 6.921], [-2.516, -7.114, 6.918], [-5.035, -3.555, 6.92], [-6.292, -2.672, 6.922], [-2.516, -3.557, 6.922], [-3.774, -2.673, 6.921], [-1.258, -2.675, 6.919], [-5.034, 0.005, 6.922], [-3.775, -5.321, 8.149], [-6.291, -1.761, 8.152], [-5.032, -4.468, 8.148], [-5.032, 2.65, 8.144], [-2.512, -4.471, 8.153], [-2.519, -0.91, 8.149], [-3.776, -1.763, 8.153], [-5.034, -0.908, 8.149], [-1.257, -1.758, 8.144], [-3.772, 1.801, 8.149], [-3.785, -5.925, 9.068], [-1.253, -2.37, 9.061], [-6.281, -2.368, 9.071], [-5.038, 3.242, 9.068], [-5.031, -3.872, 9.066], [-2.516, -0.318, 9.071], [-2.515, -3.876, 9.078], [-3.774, -2.358, 9.073], [-3.778, 1.204, 9.067], [-5.028, -0.31, 9.068], [-1.271, -2.237, 12.019], [-2.526, -5.798, 12.014], [-4.415, -2.926, 12.607], [-3.154, 0.631, 12.61], [-5.655, -0.657, 14.753], [-6.915, -4.218, 14.751], [-2.532, -1.552, 15.283], [-3.789, -5.11, 15.282], [-4.955, -2.82, 17.579], [-3.696, 0.742, 17.578], [-1.842, -3.748, 18.143], [-3.102, -7.308, 18.141], [-4.261, -4.994, 20.41], [-3.001, -1.434, 20.408]]}, "structure_relaxed_in_r2scan": {"lattice_angstrom": [[-5.035, 3.561, 0.0], [-2.518, -7.121, 0.0], [-2.491, -3.123, 36.336]], "species": ["Er", "Er", "Er", "Er", "Er", "Er", "H", "H", "H", "H", "H", "H", "H", "H", "H", "H", "C", "C", "C", "C", "C", "C", "C", "C", "C", "C", "C", "C", "C", "C", "C", "C", "C", "C", "C", "C", "C", "C", "C", "C", "C", "C", "C", "C", "C", "C", "C", "C", "C", "C", "C", "C", "C", "C", "C", "C", "C", "C", "C", "C", "C", "C", "C", "C", "C", "C", "C", "C", "C", "C", "C", "C", "C", "C", "C", "C", "C", "C", "C", "C", "C", "C", "C", "C", "C", "C", "C", "C", "C", "C", "C", "C", "C", "C", "C", "C", "C", "C", "C", "C", "C", "C", "C", "C", "C", "C", "C", "C", "C", "C", "C", "C", "C", "C", "C", "C", "C", "C", "C", "C", "C", "C", "C", "C", "C", "C", "C", "C", "C", "C", "C", "C", "C", "C", "C", "C", "C", "C", "C", "C", "C", "C", "C", "C", "C", "C", "C", "C", "C", "C", "C", "C", "C", "C", "C", "C", "C", "C", "C", "C", "C", "C", "C", "C", "C", "C", "H", "H", "H", "H", "H", "H", "H", "H", "H", "H", "Er", "Er", "Er", "Er", "Er", "Er", "Er", "Er", "Er", "Er", "Er", "Er", "Er", "Er"], "cartesian_positions_angstrom": [[-4.975, -2.784, -15.563], [-3.723, 0.802, -15.568], [-5.023, 3.129, -13.725], [-6.285, -0.426, -13.751], [-4.395, -4.896, -12.955], [-3.148, -1.332, -12.958], [-2.502, -3.885, -10.333], [-6.292, -2.345, -10.34], [-5.036, -0.315, -10.335], [-5.039, -3.863, -10.326], [-3.781, 1.211, -10.336], [-1.248, -2.346, -10.331], [-3.759, -5.921, -10.328], [-2.502, -0.312, -10.327], [-3.776, -2.363, -10.33], [-5.029, 3.24, -10.334], [-5.03, -4.471, -9.407], [-6.289, -1.765, -9.412], [-3.77, -5.318, -9.407], [-2.51, -4.468, -9.404], [-2.512, -0.913, -9.404], [-5.032, -0.907, -9.412], [-3.77, 1.797, -9.411], [-1.251, -1.76, -9.405], [-3.773, -1.76, -9.409], [-5.027, 2.653, -9.409], [-5.032, -3.555, -8.18], [-2.513, -3.554, -8.178], [-5.03, 0.004, -8.182], [-1.255, 0.886, -8.18], [-3.772, 0.886, -8.18], [-3.773, -2.673, -8.179], [-6.29, -2.672, -8.179], [-1.252, -2.673, -8.178], [-2.513, 0.004, -8.18], [-7.548, -3.556, -8.181], [-3.773, -1.779, -6.918], [-3.773, 1.78, -6.92], [-1.255, -1.778, -6.918], [-5.031, -4.451, -6.92], [-3.772, -5.342, -6.919], [-5.033, -0.888, -6.92], [-2.514, -4.45, -6.919], [-6.291, -1.781, -6.918], [-5.03, 2.672, -6.92], [-2.515, -0.888, -6.919], [-3.772, -2.67, -5.662], [-5.033, 0.0, -5.662], [-1.254, 0.889, -5.661], [-1.256, -2.67, -5.662], [-2.515, 0.001, -5.663], [-2.514, -3.56, -5.664], [-3.774, 0.889, -5.664], [-2.513, -7.122, -5.663], [-5.03, -3.56, -5.662], [-6.29, -2.671, -5.662], [-5.034, 2.67, -4.405], [-5.033, -4.453, -4.405], [-5.032, -0.89, -4.405], [-2.515, -0.89, -4.406], [-2.515, -4.45, -4.407], [-3.773, -5.34, -4.404], [-6.292, -1.779, -4.405], [-1.257, -1.781, -4.405], [-3.774, -1.78, -4.405], [-3.774, 1.779, -4.407], [-2.518, 0.0, -3.147], [-3.777, -2.67, -3.147], [-5.036, -3.561, -3.147], [-3.777, 0.89, -3.147], [0.0, 0.0, -3.147], [-1.259, -2.67, -3.147], [-2.518, -3.561, -3.147], [-1.259, 0.89, -3.147], [-5.036, 0.0, -3.147], [-6.294, -2.67, -3.147], [-3.777, -5.341, -1.888], [-2.518, -0.89, -1.888], [-3.777, -1.78, -1.888], [-5.036, -4.451, -1.888], [-6.294, -1.78, -1.888], [-5.036, 2.67, -1.888], [-1.259, -1.78, -1.888], [-2.518, -4.451, -1.888], [-3.777, 1.78, -1.888], [-5.036, -0.89, -1.888], [-2.518, -3.561, -0.629], [-1.259, 0.89, -0.629], [-2.518, 0.0, -0.629], [-3.777, -2.67, -0.629], [-5.036, 0.0, -0.629], [-6.294, -2.67, -0.629], [0.0, 0.0, -0.629], [-1.259, -2.67, -0.629], [-5.036, -3.561, -0.629], [-3.777, 0.89, -0.629], [-1.259, -1.78, 0.629], [-2.518, -4.451, 0.629], [-3.777, -5.341, 0.629], [-2.518, -0.89, 0.629], [-3.777, 1.78, 0.629], [-5.036, -0.89, 0.629], [-6.294, -1.78, 0.629], [-5.036, 2.67, 0.629], [-3.777, -1.78, 0.629], [-5.036, -4.451, 0.629], [0.0, 0.0, 1.888], [-1.259, -2.67, 1.888], [-2.518, -3.561, 1.888], [-1.259, 0.89, 1.888], [-5.036, -3.561, 1.888], [-3.777, 0.89, 1.888], [-5.036, 0.0, 1.888], [-6.294, -2.67, 1.888], [-2.518, 0.0, 1.888], [-3.777, -2.67, 1.888], [-6.294, -1.78, 3.147], [-5.036, 2.67, 3.147], [-1.259, -1.78, 3.147], [-2.518, -4.451, 3.147], [-3.777, -1.78, 3.147], [-5.036, -4.451, 3.147], [-3.777, 1.78, 3.147], [-5.036, -0.89, 3.147], [-3.777, -5.341, 3.147], [-2.518, -0.89, 3.147], [-2.521, -3.56, 4.406], [-3.777, 0.89, 4.405], [-5.036, 0.001, 4.404], [-2.518, -7.117, 4.406], [-2.517, 0.003, 4.406], [-5.041, -3.56, 4.406], [-3.781, -2.671, 4.405], [-1.26, 0.892, 4.405], [-1.262, -2.67, 4.407], [-6.296, -2.666, 4.408], [-3.78, 1.78, 5.662], [-2.519, -4.448, 5.664], [-3.779, -1.779, 5.661], [-2.518, -0.888, 5.663], [-5.037, 2.676, 5.665], [-5.038, -4.449, 5.664], [-3.779, -5.341, 5.662], [-1.259, -1.778, 5.663], [-5.038, -0.886, 5.665], [-6.296, -1.779, 5.665], [-2.521, 0.005, 6.924], [-1.263, 0.887, 6.922], [-3.779, 0.89, 6.925], [-2.52, -7.114, 6.926], [-5.038, -3.557, 6.925], [-6.295, -2.671, 6.926], [-2.522, -3.552, 6.924], [-3.784, -2.669, 6.925], [-1.261, -2.669, 6.925], [-5.039, 0.006, 6.928], [-3.78, -5.322, 8.151], [-6.298, -1.758, 8.155], [-5.036, -4.466, 8.154], [-5.036, 2.654, 8.156], [-2.524, -4.464, 8.151], [-2.522, -0.905, 8.157], [-3.781, -1.757, 8.156], [-5.039, -0.907, 8.157], [-1.262, -1.752, 8.154], [-3.776, 1.801, 8.156], [-3.784, -5.904, 9.08], [-1.265, -2.355, 9.075], [-6.286, -2.349, 9.08], [-5.043, 3.245, 9.079], [-5.044, -3.875, 9.072], [-2.516, -0.319, 9.082], [-2.531, -3.87, 9.072], [-3.783, -2.34, 9.081], [-3.78, 1.217, 9.082], [-5.024, -0.324, 9.081], [-1.217, -2.037, 11.964], [-2.461, -5.655, 12.031], [-4.358, -3.062, 12.799], [-3.123, 0.538, 12.779], [-5.678, -0.688, 14.616], [-6.934, -4.255, 14.644], [-2.48, -1.63, 15.28], [-3.744, -5.21, 15.302], [-4.993, -2.821, 17.353], [-3.742, 0.728, 17.361], [-1.845, -3.76, 18.033], [-3.107, -7.327, 18.051], [-4.378, -4.941, 20.103], [-3.11, -1.407, 20.104]]}}], "notes_on_the_results": {"notes": ["the learned potential has this contact's own cell up to 4% from r²SCAN's, so its choice of cells, and the strain energy that the interface energy rests on, are less sure"]}, "run_times": ["structure search with the learned potential PET-MAD (190 atoms): 1,082 s on 16 vCPUs (AMD EPYC).", "r²SCAN relaxation in our DFT code (190 atoms): 178 s on 16 vCPUs (Intel Xeon).", "r²SCAN single point in our DFT code (190 atoms): 684 s on 16 vCPUs (Intel Xeon)."]}